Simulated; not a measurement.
{"material": "Mo₂C on AlGaN₂(10-10)", "family": "contacts to nitride semiconductors", "design": {"semiconductor": "AlGaN2", "face": "(10-10)", "contact": "Mo2C"}, "name": "Mo₂C on AlGaN₂(10-10)", "semiconductor": "AlGaN2", "semiconductor_face": "(10-10)", "contact": "Mo2C", "contact_structure": "ζ-Fe₂N type", "contact_space_group": "Pbcn", "spin": "none, so any magnetic order is left out", "terminating_element": null, "segregated_element": null, "method": "Periodic cells of alternating semiconductor and contact, each with two interfaces and its own orientation of the contact, which takes the strain. The learned potential PET-MAD chose each cell's endings and arrangement. Our DFT code then relaxed all but the semiconductor's middle in r²SCAN (PAW, 480 eV). A barrier joins r²SCAN's Fermi level to the bulk's HSE06 band edges through the electrostatic potential in that middle, with spin–orbit coupling in the valence edge. It is the named face's, and the interface energy is the mean of that face's and the opposite one's. The interface energy is against the bulk semiconductor and the strained contact, whose strain energy is the learned potential's, at the chemical potentials given, which are in the middle of any range that is left free, and against the pure element for any added atoms. That with no reservoir has each cell at the potentials that favour it least, of those that the two crystals allow with the difference between the two mixed elements held as given. A relaxation has settled once its forces are under 0.12 eV/Å and the next step promises under 0.03 eV, or once they are under 0.35 eV/Å and two steps have gained under 0.03 eV.", "check_against_measurements": {"summary": "This method failed its comparison with measurements on such contacts. Against published electron barriers of 13 contacts on GaN and AlN, it was 1.16 eV off (root mean square), though studies of n-type and p-type layers differ by more than that among themselves. Within one study, the difference between two contacts was 1.00 eV off, which is worse than the 0.42 eV of predicting none. AlGaN₂, BN, most compounds and interface energies are unchecked. That comparison came before the search was made to favour stoichiometric faces, and a rerun of most of its cases was still worse than predicting none. The calculated gaps of GaN and AlN are 3.15 and 5.61 eV, against a measured 3.43 (Liu et al., MRS Proceedings) and 6.02 (Physical Review B 82, 075208, 2010). So these values are this method's, and aren't known to be a real contact's.", "properties": {}}, "notes": ["this face is nonpolar, but the ordered crystal's two sides differ, so the barrier is one side's, and is rough, as the potential's slope in the semiconductor's middle is followed in a straight line to the face", "every interface is clean and at 0 K; the search lets the outer 3 to 4 Å of each crystal mix, which for a reactive metal can take up most or all of the contact, as that may be only 11 Å thick", "the search is short and can miss the lowest arrangement, and the barriers have no image lowering or band bending", "the k-mesh is shifted to leave out the zone's centre, so states at a band's very edge aren't sampled; a negative barrier means that the Fermi level lies in the band, and its size is rough", "VASP supplied the band edges' small steps from the k-mesh to the true extrema, and the spin–orbit shift", "the two mixed elements' chemical potentials differ as the energies of formation of AlN and GaN do, or as nearly as the contact allows", "in choosing the cells, any more or less N than a stoichiometric face has was priced at whichever end of the semiconductor's range of chemical potentials favours it least", "AlGaN₂ is an ordered crystal, which stands for the alloy with equal parts"], "electron_barrier_eV": 1.84, "hole_barrier_eV": 2.34, "hse06_band_gap_eV": 4.18, "interface_energy_J_per_m2": 2.27, "interface_energy_with_no_reservoir_J_per_m2": 2.34, "values_are": "means over the cells", "cells_without_a_result": 0, "barrier_standard_error_eV": 0.18, "barrier_standard_error_is": "from these cells' scatter", "chemical_potentials_against_the_elements_eV": {"Al": -2.6, "Ga": -0.65, "N": -0.65, "Mo": -0.13, "C": -0.26}, "cells": [{"contact_face": "(100)", "contact_strains_percent": [4.4, -2.6], "area_angstrom2": 64.1, "formula": "C21Al36Ga40Mo48N76", "electron_barrier_eV": 1.89, "hole_barrier_eV": 2.29, "interface_energy_J_per_m2": 2.14, "rough_electron_barrier_at_the_opposite_face_eV": 1.24, "k_mesh": [4, 4, 1], "largest_force_eV_per_angstrom": 0.067, "relaxation_settled": true, "thickest_mixed_layer_angstrom": 0.0, "contact_atoms": 69, "contact_atoms_over_3.6_angstrom_from_the_semiconductors": 46, "structure_from_the_learned_potential": {"lattice_angstrom": [[3.145, 5.098, 0.0], [-9.436, 5.098, 0.0], [4.74, -1.73, 40.005]], "species": ["Mo", "Mo", "Mo", "Mo", "Mo", "Mo", "Mo", "Mo", "C", "C", "C", "C", "Mo", "Mo", "Mo", "Mo", "Mo", "Mo", "Mo", "Mo", "N", "N", "N", "N", "Ga", "Ga", "Ga", "Ga", "Al", "Al", "Al", "Al", "N", "N", "N", "N", "N", "N", "N", "N", "Ga", "Ga", "Ga", "Ga", "Al", "Al", "Al", "Al", "N", "N", "N", "N", "N", "N", "N", "N", "Ga", "Ga", "Ga", "Ga", "Al", "N", "Al", "N", "Al", "N", "Al", "N", "Ga", "N", "Ga", "N", "Ga", "N", "Ga", "N", "Al", "N", "Al", "N", "Al", "N", "Al", "N", "Ga", "N", "Ga", "N", "Ga", "N", "Ga", "N", "Al", "N", "Al", "N", "Al", "N", "Al", "N", "Ga", "N", "Ga", "N", "Ga", "N", "Ga", "N", "Al", "N", "Al", "N", "Al", "N", "Al", "N", "Ga", "N", "Ga", "N", "Ga", "N", "Ga", "N", "Al", "N", "Al", "N", "Al", "N", "Al", "N", "Ga", "N", "Ga", "N", "Ga", "N", "Ga", "N", "Al", "Al", "Al", "Al", "N", "N", "N", "N", "N", "N", "N", "N", "Ga", "Ga", "Ga", "Ga", "Al", "Al", "Al", "Al", "N", "N", "N", "N", "N", "N", "N", "N", "Ga", "Ga", "Ga", "Ga", "Mo", "Mo", "Mo", "Mo", "Mo", "Mo", "Mo", "Mo", "C", "C", "C", "C", "C", "Mo", "Mo", "Mo", "Mo", "Mo", "Mo", "Mo", "Mo", "C", "C", "C", "C", "Mo", "Mo", "Mo", "Mo", "Mo", "Mo", "Mo", "Mo", "C", "C", "C", "C", "Mo", "Mo", "Mo", "Mo", "Mo", "Mo", "Mo", "Mo", "C", "C", "C", "C"], "cartesian_positions_angstrom": [[-6.407, 7.473, -17.229], [-3.176, 2.347, -17.203], [-0.03, 2.38, -17.19], [1.543, 4.923, -17.188], [-1.568, 4.899, -17.169], [-4.69, 4.94, -17.167], [-3.132, 7.547, -17.151], [-7.981, 4.906, -17.116], [-6.296, 5.823, -16.075], [-3.12, 5.821, -16.07], [-1.587, 3.121, -15.962], [1.526, 3.18, -15.943], [-6.4, 9.422, -14.969], [-6.245, 4.108, -14.964], [-0.018, 4.242, -14.934], [-3.129, 4.093, -14.913], [-7.789, 6.52, -14.725], [-1.646, 1.396, -14.71], [-1.625, 6.463, -14.705], [-4.674, 6.38, -14.701], [0.009, 0.576, -13.312], [-6.274, 5.627, -13.307], [-0.029, 5.632, -13.288], [-3.166, 5.586, -13.277], [-6.186, 7.705, -13.048], [-0.002, 2.564, -13.026], [-3.162, 7.635, -12.976], [-3.232, 2.524, -12.968], [-6.285, 10.206, -11.433], [-6.286, 5.102, -11.427], [-0.006, 5.082, -11.413], [-3.151, 5.074, -11.399], [-6.273, 8.314, -11.29], [-0.002, 3.194, -11.277], [-3.144, 8.307, -11.247], [-3.157, 3.188, -11.238], [-7.859, 5.671, -10.51], [1.574, 5.656, -10.509], [-4.721, 5.666, -10.495], [-1.578, 5.653, -10.493], [-7.85, 7.62, -10.402], [-1.57, 2.506, -10.38], [-4.72, 7.617, -10.371], [-1.583, 7.603, -10.354], [-7.862, 5.101, -8.644], [1.575, 5.093, -8.643], [-4.72, 5.096, -8.633], [-1.573, 5.089, -8.632], [1.576, 3.203, -8.621], [-1.572, 3.199, -8.607], [-4.72, 8.307, -8.602], [-4.721, 3.205, -8.591], [0.0, 0.578, -7.744], [0.002, 5.672, -7.741], [-6.293, 5.678, -7.74], [-3.146, 5.674, -7.737], [0.005, 2.539, -7.699], [-6.293, 7.64, -7.694], [-3.143, 2.537, -7.691], [-3.15, 7.637, -7.687], [-3.145, 5.106, -5.896], [-3.145, 3.213, -5.9], [0.001, 5.105, -5.898], [0.001, 3.212, -5.905], [-6.291, 5.108, -5.898], [-3.147, 8.312, -5.898], [0.001, 0.01, -5.9], [-6.292, 8.312, -5.902], [-4.718, 2.55, -4.994], [-1.573, 5.681, -4.994], [-1.573, 2.55, -4.994], [1.573, 5.681, -4.994], [-4.718, 7.647, -4.994], [-4.718, 5.681, -4.994], [1.573, 2.55, -4.994], [-7.864, 5.681, -4.994], [-1.573, 5.109, -3.178], [-1.573, 3.217, -3.178], [1.573, 5.109, -3.178], [1.573, 3.217, -3.178], [-4.718, 5.109, -3.178], [-4.718, 3.217, -3.178], [-7.864, 5.109, -3.178], [-4.718, 8.314, -3.178], [-3.145, 2.55, -2.27], [0.0, 5.681, -2.27], [0.0, 2.55, -2.27], [0.0, 0.584, -2.27], [-3.145, 7.647, -2.27], [-3.145, 5.681, -2.27], [-6.291, 7.647, -2.27], [-6.291, 5.681, -2.27], [0.0, 5.109, -0.454], [0.0, 3.217, -0.454], [0.0, 0.012, -0.454], [-6.291, 8.314, -0.454], [-3.145, 5.109, -0.454], [-3.145, 3.217, -0.454], [-6.291, 5.109, -0.454], [-3.145, 8.314, -0.454], [-1.573, 2.55, 0.454], [1.573, 5.681, 0.454], [1.573, 2.55, 0.454], [-7.864, 5.681, 0.454], [-4.718, 2.55, 0.454], [-1.573, 5.681, 0.454], [-4.718, 7.647, 0.454], [-4.718, 5.681, 0.454], [1.573, 5.109, 2.27], [1.573, 3.217, 2.27], [-7.864, 5.109, 2.27], [-4.718, 8.314, 2.27], [-1.573, 5.109, 2.27], [-1.573, 3.217, 2.27], [-4.718, 5.109, 2.27], [-4.718, 3.217, 2.27], [0.0, 2.55, 3.178], [0.0, 0.584, 3.178], [-6.291, 7.647, 3.178], [-6.291, 5.681, 3.178], [-3.145, 2.55, 3.178], [0.0, 5.681, 3.178], [-3.145, 7.647, 3.178], [-3.145, 5.681, 3.178], [0.0, 0.012, 4.994], [-6.291, 8.314, 4.994], [-6.291, 5.109, 4.994], [-3.145, 8.314, 4.994], [0.0, 5.109, 4.994], [0.0, 3.217, 4.994], [-3.145, 5.109, 4.994], [-3.145, 3.217, 4.994], [1.574, 2.552, 5.894], [-7.864, 5.686, 5.901], [-4.719, 7.65, 5.895], [-4.718, 5.686, 5.901], [-1.574, 2.552, 5.895], [1.572, 5.686, 5.902], [-4.717, 2.552, 5.896], [-1.573, 5.686, 5.902], [-4.717, 5.112, 7.704], [-7.863, 5.111, 7.704], [-1.572, 5.112, 7.704], [1.572, 5.111, 7.705], [1.576, 3.217, 7.729], [-1.576, 3.217, 7.73], [-4.72, 8.314, 7.732], [-4.716, 3.217, 7.733], [-6.29, 5.688, 8.606], [-0.002, 0.584, 8.611], [-3.145, 5.682, 8.612], [-0.001, 5.688, 8.614], [0.002, 2.542, 8.606], [-3.146, 7.639, 8.611], [-6.29, 7.643, 8.624], [-3.145, 2.546, 8.626], [-6.282, 5.128, 10.412], [-0.01, 5.121, 10.418], [-6.289, 10.218, 10.419], [-3.144, 5.127, 10.424], [0.003, 3.236, 10.434], [-3.146, 8.343, 10.445], [-6.291, 8.336, 10.484], [-3.143, 3.241, 10.491], [-4.716, 5.73, 11.24], [-7.857, 5.718, 11.239], [1.565, 5.709, 11.259], [-1.576, 5.722, 11.262], [-1.597, 7.694, 11.37], [-1.547, 2.592, 11.373], [1.557, 2.586, 11.381], [-4.696, 7.694, 11.381], [-7.844, 5.663, 13.302], [1.668, 5.721, 13.307], [-4.725, 5.706, 13.324], [-1.658, 5.739, 13.35], [-3.193, 3.27, 13.507], [-6.239, 8.384, 13.518], [-3.134, 8.421, 13.581], [0.0, 2.896, 13.65], [0.021, 6.501, 14.318], [-6.3, 6.524, 14.504], [-3.156, 6.569, 14.561], [-1.535, 4.028, 14.571], [1.585, 4.047, 14.595], [-1.475, 7.402, 15.731], [-6.296, 4.786, 15.703], [0.014, 4.884, 15.717], [-1.61, 2.274, 15.771], [-6.216, 9.973, 15.746], [-4.749, 7.399, 15.724], [-3.164, 4.841, 15.753], [-7.824, 7.389, 15.765], [-4.74, 4.023, 16.942], [0.002, 1.489, 16.944], [0.0, 6.546, 17.086], [-4.706, 9.107, 16.959], [-1.63, 5.725, 18.117], [-6.324, 8.286, 18.094], [-4.703, 5.773, 18.102], [0.023, 3.209, 18.119], [-3.141, 8.326, 18.131], [1.608, 5.782, 18.164], [-3.2, 3.208, 18.163], [-7.923, 5.732, 18.155], [-1.558, 4.016, 19.292], [-6.282, 6.567, 19.266], [-3.156, 6.577, 19.311], [1.574, 4.022, 19.311], [-1.518, 7.403, 20.448], [-6.235, 9.957, 20.435], [-1.568, 2.262, 20.454], [-6.291, 4.835, 20.454], [0.004, 4.837, 20.489], [-4.728, 7.355, 20.505], [-3.09, 4.87, 20.522], [-7.813, 7.389, 20.492], [-4.732, 4.03, 21.619], [0.014, 1.479, 21.641], [0.002, 6.563, 21.691], [-4.708, 9.113, 21.628]]}, "structure_relaxed_in_r2scan": {"lattice_angstrom": [[3.145, 5.098, 0.0], [-9.436, 5.098, 0.0], [4.763, -1.719, 39.992]], "species": ["Mo", "Mo", "Mo", "Mo", "Mo", "Mo", "Mo", "Mo", "C", "C", "C", "C", "Mo", "Mo", "Mo", "Mo", "Mo", "Mo", "Mo", "Mo", "N", "N", "N", "N", "Ga", "Ga", "Ga", "Ga", "Al", "Al", "Al", "Al", "N", "N", "N", "N", "N", "N", "N", "N", "Ga", "Ga", "Ga", "Ga", "Al", "Al", "Al", "Al", "N", "N", "N", "N", "N", "N", "N", "N", "Ga", "Ga", "Ga", "Ga", "Al", "N", "Al", "N", "Al", "N", "Al", "N", "Ga", "N", "Ga", "N", "Ga", "N", "Ga", "N", "Al", "N", "Al", "N", "Al", "N", "Al", "N", "Ga", "N", "Ga", "N", "Ga", "N", "Ga", "N", "Al", "N", "Al", "N", "Al", "N", "Al", "N", "Ga", "N", "Ga", "N", "Ga", "N", "Ga", "N", "Al", "N", "Al", "N", "Al", "N", "Al", "N", "Ga", "N", "Ga", "N", "Ga", "N", "Ga", "N", "Al", "N", "Al", "N", "Al", "N", "Al", "N", "Ga", "N", "Ga", "N", "Ga", "N", "Ga", "N", "Al", "Al", "Al", "Al", "N", "N", "N", "N", "N", "N", "N", "N", "Ga", "Ga", "Ga", "Ga", "Al", "Al", "Al", "Al", "N", "N", "N", "N", "N", "N", "N", "N", "Ga", "Ga", "Ga", "Ga", "Mo", "Mo", "Mo", "Mo", "Mo", "Mo", "Mo", "Mo", "C", "C", "C", "C", "C", "Mo", "Mo", "Mo", "Mo", "Mo", "Mo", "Mo", "Mo", "C", "C", "C", "C", "Mo", "Mo", "Mo", "Mo", "Mo", "Mo", "Mo", "Mo", "C", "C", "C", "C", "Mo", "Mo", "Mo", "Mo", "Mo", "Mo", "Mo", "Mo", "C", "C", "C", "C"], "cartesian_positions_angstrom": [[-6.386, 7.482, -17.209], [-3.202, 2.361, -17.187], [-0.046, 2.378, -17.194], [1.531, 4.893, -17.203], [-1.63, 4.908, -17.178], [-4.729, 4.905, -17.132], [-3.17, 7.532, -17.126], [-7.97, 4.905, -17.112], [-6.293, 5.846, -16.041], [-3.136, 5.828, -16.071], [-1.594, 3.144, -15.96], [1.516, 3.163, -15.943], [-6.39, 9.472, -15.003], [-6.379, 4.101, -15.005], [-0.02, 4.248, -14.942], [-3.123, 4.105, -14.908], [-7.817, 6.503, -14.691], [-1.623, 1.382, -14.668], [-1.598, 6.413, -14.671], [-4.664, 6.348, -14.666], [0.011, 0.578, -13.287], [-6.287, 5.643, -13.283], [-0.018, 5.623, -13.27], [-3.17, 5.57, -13.251], [-6.187, 7.738, -13.085], [-0.022, 2.59, -13.028], [-3.136, 7.656, -13.003], [-3.202, 2.535, -12.963], [-6.284, 10.221, -11.431], [-6.29, 5.12, -11.436], [-0.004, 5.102, -11.406], [-3.152, 5.089, -11.393], [-6.276, 8.332, -11.292], [-0.002, 3.22, -11.257], [-3.141, 8.321, -11.245], [-3.154, 3.206, -11.213], [-7.86, 5.688, -10.49], [1.576, 5.676, -10.486], [-4.723, 5.682, -10.476], [-1.576, 5.672, -10.471], [-7.846, 7.636, -10.415], [-1.567, 2.526, -10.376], [-4.721, 7.634, -10.392], [-1.585, 7.623, -10.36], [-7.862, 5.108, -8.653], [1.576, 5.1, -8.648], [-4.722, 5.104, -8.641], [-1.573, 5.099, -8.636], [1.578, 3.209, -8.613], [-1.569, 3.208, -8.588], [-4.719, 8.312, -8.599], [-4.721, 3.212, -8.577], [0.002, 0.583, -7.736], [0.003, 5.679, -7.733], [-6.293, 5.684, -7.732], [-3.147, 5.681, -7.73], [0.009, 2.544, -7.702], [-6.291, 7.645, -7.702], [-3.143, 2.543, -7.693], [-3.151, 7.644, -7.693], [-3.146, 5.108, -5.903], [-3.145, 3.214, -5.892], [0.001, 5.107, -5.904], [0.002, 3.213, -5.898], [-6.292, 5.109, -5.905], [-3.147, 8.313, -5.892], [0.0, 0.011, -5.906], [-6.291, 8.312, -5.897], [-4.718, 2.55, -4.994], [-1.573, 5.681, -4.994], [-1.573, 2.55, -4.994], [1.573, 5.681, -4.994], [-4.718, 7.647, -4.994], [-4.718, 5.681, -4.994], [1.573, 2.55, -4.994], [-7.864, 5.681, -4.994], [-1.573, 5.109, -3.178], [-1.573, 3.217, -3.178], [1.573, 5.109, -3.178], [1.573, 3.217, -3.178], [-4.718, 5.109, -3.178], [-4.718, 3.217, -3.178], [-7.864, 5.109, -3.178], [-4.718, 8.314, -3.178], [-3.145, 2.55, -2.27], [0.0, 5.681, -2.27], [0.0, 2.55, -2.27], [0.0, 0.584, -2.27], [-3.145, 7.647, -2.27], [-3.145, 5.681, -2.27], [-6.291, 7.647, -2.27], [-6.291, 5.681, -2.27], [0.0, 5.109, -0.454], [0.0, 3.217, -0.454], [0.0, 0.012, -0.454], [-6.291, 8.314, -0.454], [-3.145, 5.109, -0.454], [-3.145, 3.217, -0.454], [-6.291, 5.109, -0.454], [-3.145, 8.314, -0.454], [-1.573, 2.55, 0.454], [1.573, 5.681, 0.454], [1.573, 2.55, 0.454], [-7.864, 5.681, 0.454], [-4.718, 2.55, 0.454], [-1.573, 5.681, 0.454], [-4.718, 7.647, 0.454], [-4.718, 5.681, 0.454], [1.573, 5.109, 2.27], [1.573, 3.217, 2.27], [-7.864, 5.109, 2.27], [-4.718, 8.314, 2.27], [-1.573, 5.109, 2.27], [-1.573, 3.217, 2.27], [-4.718, 5.109, 2.27], [-4.718, 3.217, 2.27], [0.0, 2.55, 3.178], [0.0, 0.584, 3.178], [-6.291, 7.647, 3.178], [-6.291, 5.681, 3.178], [-3.145, 2.55, 3.178], [0.0, 5.681, 3.178], [-3.145, 7.647, 3.178], [-3.145, 5.681, 3.178], [0.0, 0.012, 4.994], [-6.291, 8.314, 4.994], [-6.291, 5.109, 4.994], [-3.145, 8.314, 4.994], [0.0, 5.109, 4.994], [0.0, 3.217, 4.994], [-3.145, 5.109, 4.994], [-3.145, 3.217, 4.994], [1.575, 2.549, 5.901], [-7.864, 5.685, 5.891], [-4.72, 7.649, 5.906], [-4.718, 5.687, 5.892], [-1.575, 2.549, 5.901], [1.572, 5.686, 5.891], [-4.716, 2.552, 5.906], [-1.572, 5.688, 5.891], [-4.717, 5.113, 7.709], [-7.864, 5.111, 7.709], [-1.571, 5.112, 7.707], [1.571, 5.109, 7.708], [1.579, 3.215, 7.717], [-1.579, 3.216, 7.717], [-4.721, 8.312, 7.731], [-4.714, 3.217, 7.731], [-6.291, 5.692, 8.596], [-0.001, 0.583, 8.597], [-3.142, 5.686, 8.597], [-0.0, 5.692, 8.6], [0.001, 2.537, 8.601], [-3.144, 7.638, 8.621], [-6.296, 7.643, 8.64], [-3.14, 2.543, 8.638], [-6.283, 5.131, 10.421], [-0.007, 5.115, 10.425], [-6.291, 10.221, 10.428], [-3.142, 5.122, 10.424], [0.001, 3.236, 10.388], [-3.148, 8.346, 10.438], [-6.302, 8.339, 10.482], [-3.133, 3.242, 10.478], [-4.71, 5.721, 11.221], [-7.855, 5.723, 11.231], [1.565, 5.72, 11.236], [-1.577, 5.727, 11.238], [-1.592, 7.676, 11.368], [-1.524, 2.598, 11.394], [1.527, 2.594, 11.405], [-4.703, 7.662, 11.372], [-7.854, 5.688, 13.321], [1.607, 5.728, 13.317], [-4.711, 5.721, 13.362], [-1.629, 5.719, 13.368], [-3.229, 3.271, 13.519], [-6.203, 8.422, 13.522], [-3.161, 8.473, 13.569], [-0.004, 2.964, 13.68], [0.008, 6.529, 14.337], [-6.301, 6.56, 14.453], [-3.172, 6.583, 14.484], [-1.576, 4.054, 14.596], [1.587, 4.074, 14.579], [-1.578, 7.407, 15.75], [-6.29, 4.862, 15.689], [0.006, 4.892, 15.741], [-1.625, 2.324, 15.794], [-6.23, 10.04, 15.718], [-4.73, 7.443, 15.709], [-3.193, 4.892, 15.738], [-7.818, 7.44, 15.765], [-4.764, 4.043, 16.927], [-0.0, 1.511, 16.937], [-0.024, 6.579, 17.073], [-4.72, 9.158, 16.922], [-1.675, 5.72, 18.068], [-6.337, 8.278, 18.052], [-4.7, 5.79, 18.078], [0.071, 3.235, 18.097], [-3.167, 8.323, 18.089], [1.605, 5.797, 18.152], [-3.253, 3.215, 18.142], [-7.919, 5.766, 18.125], [-1.552, 4.029, 19.259], [-6.281, 6.593, 19.275], [-3.163, 6.571, 19.308], [1.588, 4.053, 19.305], [-1.514, 7.416, 20.44], [-6.233, 9.975, 20.444], [-1.568, 2.288, 20.435], [-6.29, 4.851, 20.455], [-0.014, 4.85, 20.487], [-4.726, 7.374, 20.504], [-3.072, 4.872, 20.506], [-7.779, 7.436, 20.506], [-4.723, 4.036, 21.605], [0.016, 1.485, 21.646], [0.011, 6.588, 21.665], [-4.706, 9.151, 21.627]]}}, {"contact_face": "(100)", "contact_strains_percent": [4.0, -2.2], "area_angstrom2": 32.1, "formula": "C10Al16Ga18Mo24N34", "electron_barrier_eV": 2.13, "hole_barrier_eV": 2.05, "interface_energy_J_per_m2": 2.12, "rough_electron_barrier_at_the_opposite_face_eV": 1.28, "k_mesh": [6, 4, 1], "largest_force_eV_per_angstrom": 0.071, "relaxation_settled": true, "thickest_mixed_layer_angstrom": 0.0, "contact_atoms": 34, "contact_atoms_over_3.6_angstrom_from_the_semiconductors": 23, "structure_from_the_learned_potential": {"lattice_angstrom": [[0.0, 5.098, 0.0], [-6.291, 0.0, 0.0], [3.104, -1.679, 37.223]], "species": ["Mo", "Mo", "Mo", "Mo", "C", "C", "Mo", "Mo", "Mo", "Mo", "N", "N", "Ga", "Ga", "Al", "Al", "N", "N", "N", "N", "Ga", "Ga", "Al", "N", "Al", "N", "Ga", "N", "Ga", "N", "Al", "N", "Al", "N", "Ga", "N", "Ga", "N", "Al", "N", "Al", "N", "Ga", "N", "Ga", "N", "Al", "N", "Al", "N", "Ga", "N", "Ga", "N", "Al", "N", "Al", "N", "Ga", "N", "Ga", "N", "Al", "Al", "N", "N", "N", "N", "Ga", "Ga", "Al", "Al", "N", "N", "N", "N", "Ga", "Ga", "Mo", "Mo", "Mo", "Mo", "C", "C", "Mo", "Mo", "Mo", "Mo", "C", "C", "Mo", "Mo", "Mo", "Mo", "C", "C", "Mo", "Mo", "Mo", "Mo", "C", "C"], "cartesian_positions_angstrom": [[-1.574, 2.398, -14.486], [-3.146, 4.923, -14.457], [-4.703, 2.37, -14.475], [-6.238, 4.919, -14.409], [-1.568, 0.734, -13.347], [-3.162, 3.17, -13.236], [-4.69, 4.286, -12.24], [-1.622, 4.16, -12.181], [-0.008, 1.358, -12.015], [-3.152, 1.423, -12.004], [-4.727, 0.583, -10.588], [-1.565, 0.54, -10.556], [-4.781, 2.61, -10.32], [-1.544, 2.536, -10.26], [-4.717, 5.117, -8.707], [-1.569, 5.097, -8.685], [-4.723, 3.222, -8.567], [-1.568, 3.211, -8.529], [-3.148, 0.577, -7.777], [-6.286, 0.578, -7.772], [-3.152, 2.528, -7.674], [-6.284, 2.528, -7.659], [-6.289, 0.011, -5.906], [-6.289, 3.218, -5.892], [-3.146, 0.01, -5.908], [-3.148, 3.216, -5.9], [-1.573, 2.55, -4.994], [-1.573, 0.584, -4.994], [-4.718, 2.55, -4.994], [-4.718, 0.584, -4.994], [-4.718, 0.012, -3.178], [-4.718, 3.217, -3.178], [-1.573, 0.012, -3.178], [-1.573, 3.217, -3.178], [-6.291, 2.55, -2.27], [-6.291, 0.584, -2.27], [-3.145, 2.55, -2.27], [-3.145, 0.584, -2.27], [-3.145, 0.012, -0.454], [-3.145, 3.217, -0.454], [-6.291, 0.012, -0.454], [-6.291, 3.217, -0.454], [-4.718, 2.55, 0.454], [-4.718, 0.584, 0.454], [-1.573, 2.55, 0.454], [-1.573, 0.584, 0.454], [-1.573, 0.012, 2.27], [-1.573, 3.217, 2.27], [-4.718, 0.012, 2.27], [-4.718, 3.217, 2.27], [-3.145, 2.55, 3.178], [-3.145, 0.584, 3.178], [-6.291, 2.55, 3.178], [-6.291, 0.584, 3.178], [-6.291, 0.012, 4.994], [-6.291, 3.217, 4.994], [-3.145, 0.012, 4.994], [-3.145, 3.217, 4.994], [-1.571, 2.551, 5.896], [-1.573, 0.587, 5.902], [-4.719, 2.551, 5.895], [-4.719, 0.587, 5.902], [-4.719, 5.112, 7.703], [-1.571, 5.111, 7.704], [-1.568, 3.216, 7.734], [-4.722, 3.217, 7.733], [-3.146, 0.585, 8.604], [-0.0, 0.588, 8.612], [-3.146, 2.54, 8.609], [-6.289, 2.544, 8.627], [-3.15, 5.118, 10.412], [-6.287, 5.128, 10.421], [-3.144, 3.237, 10.446], [0.002, 3.246, 10.491], [-1.58, 0.614, 11.234], [-4.714, 0.625, 11.24], [-1.589, 2.582, 11.362], [-4.694, 2.579, 11.376], [-1.578, 0.598, 13.29], [-4.728, 0.641, 13.323], [-6.29, 3.281, 13.452], [-3.068, 3.196, 13.578], [-0.023, 1.493, 14.473], [-4.695, 4.106, 14.579], [-1.617, 2.39, 15.65], [-3.102, 4.955, 15.693], [-0.036, 4.9, 15.7], [-4.735, 2.358, 15.715], [-1.584, 4.071, 16.903], [-3.151, 1.542, 16.893], [-4.737, 0.707, 18.061], [0.008, 3.252, 18.056], [-1.615, 0.684, 18.086], [-3.151, 3.242, 18.06], [-4.738, 4.09, 19.237], [-0.014, 1.544, 19.232], [-1.592, 2.382, 20.425], [-3.144, 4.948, 20.381], [0.0, 4.942, 20.431], [-4.739, 2.375, 20.408], [-1.6, 4.1, 21.568], [-3.162, 1.538, 21.597]]}, "structure_relaxed_in_r2scan": {"lattice_angstrom": [[0.0, 5.098, 0.0], [-6.291, 0.0, 0.0], [3.124, -1.665, 37.228]], "species": ["Mo", "Mo", "Mo", "Mo", "C", "C", "Mo", "Mo", "Mo", "Mo", "N", "N", "Ga", "Ga", "Al", "Al", "N", "N", "N", "N", "Ga", "Ga", "Al", "N", "Al", "N", "Ga", "N", "Ga", "N", "Al", "N", "Al", "N", "Ga", "N", "Ga", "N", "Al", "N", "Al", "N", "Ga", "N", "Ga", "N", "Al", "N", "Al", "N", "Ga", "N", "Ga", "N", "Al", "N", "Al", "N", "Ga", "N", "Ga", "N", "Al", "Al", "N", "N", "N", "N", "Ga", "Ga", "Al", "Al", "N", "N", "N", "N", "Ga", "Ga", "Mo", "Mo", "Mo", "Mo", "C", "C", "Mo", "Mo", "Mo", "Mo", "C", "C", "Mo", "Mo", "Mo", "Mo", "C", "C", "Mo", "Mo", "Mo", "Mo", "C", "C"], "cartesian_positions_angstrom": [[-1.575, 2.382, -14.483], [-3.132, 4.89, -14.454], [-4.708, 2.372, -14.443], [-6.253, 4.916, -14.41], [-1.577, 0.72, -13.35], [-3.159, 3.15, -13.217], [-4.669, 4.319, -12.253], [-1.627, 4.15, -12.19], [0.016, 1.304, -12.004], [-3.152, 1.396, -11.957], [-4.709, 0.577, -10.565], [-1.571, 0.525, -10.542], [-4.779, 2.633, -10.342], [-1.508, 2.528, -10.271], [-4.716, 5.128, -8.706], [-1.574, 5.101, -8.691], [-4.725, 3.235, -8.558], [-1.569, 3.217, -8.522], [-3.147, 0.586, -7.757], [-6.288, 0.587, -7.756], [-3.154, 2.537, -7.685], [-6.284, 2.538, -7.666], [-6.29, 0.012, -5.916], [-6.289, 3.217, -5.879], [-3.147, 0.01, -5.918], [-3.148, 3.214, -5.889], [-1.573, 2.55, -4.994], [-1.573, 0.584, -4.994], [-4.718, 2.55, -4.994], [-4.718, 0.584, -4.994], [-4.718, 0.012, -3.178], [-4.718, 3.217, -3.178], [-1.573, 0.012, -3.178], [-1.573, 3.217, -3.178], [-6.291, 2.55, -2.27], [-6.291, 0.584, -2.27], [-3.145, 2.55, -2.27], [-3.145, 0.584, -2.27], [-3.145, 0.012, -0.454], [-3.145, 3.217, -0.454], [-6.291, 0.012, -0.454], [-6.291, 3.217, -0.454], [-4.718, 2.55, 0.454], [-4.718, 0.584, 0.454], [-1.573, 2.55, 0.454], [-1.573, 0.584, 0.454], [-1.573, 0.012, 2.27], [-1.573, 3.217, 2.27], [-4.718, 0.012, 2.27], [-4.718, 3.217, 2.27], [-3.145, 2.55, 3.178], [-3.145, 0.584, 3.178], [-6.291, 2.55, 3.178], [-6.291, 0.584, 3.178], [-6.291, 0.012, 4.994], [-6.291, 3.217, 4.994], [-3.145, 0.012, 4.994], [-3.145, 3.217, 4.994], [-1.572, 2.55, 5.906], [-1.572, 0.589, 5.893], [-4.72, 2.55, 5.903], [-4.718, 0.59, 5.89], [-4.72, 5.113, 7.709], [-1.572, 5.112, 7.714], [-1.571, 3.216, 7.72], [-4.723, 3.218, 7.714], [-3.148, 0.592, 8.597], [0.002, 0.595, 8.603], [-3.151, 2.544, 8.616], [-6.289, 2.548, 8.633], [-3.15, 5.122, 10.426], [-6.288, 5.132, 10.432], [-3.158, 3.242, 10.419], [0.005, 3.248, 10.453], [-1.577, 0.623, 11.234], [-4.713, 0.639, 11.254], [-1.595, 2.581, 11.37], [-4.702, 2.609, 11.413], [-1.589, 0.567, 13.336], [-4.73, 0.644, 13.347], [-6.414, 3.333, 13.533], [-2.996, 3.232, 13.642], [-0.006, 1.496, 14.457], [-4.699, 4.111, 14.563], [-1.564, 2.388, 15.704], [-3.109, 4.987, 15.704], [-0.008, 4.954, 15.739], [-4.732, 2.382, 15.726], [-1.58, 4.098, 16.916], [-3.145, 1.547, 16.918], [-4.746, 0.694, 18.066], [0.03, 3.248, 18.042], [-1.615, 0.688, 18.104], [-3.138, 3.248, 18.067], [-4.73, 4.098, 19.251], [0.002, 1.557, 19.255], [-1.594, 2.402, 20.421], [-3.126, 4.945, 20.421], [0.018, 4.962, 20.464], [-4.753, 2.411, 20.444], [-1.576, 4.116, 21.587], [-3.14, 1.554, 21.618]]}}, {"contact_face": "(010)", "contact_strains_percent": [-0.1, -2.2], "area_angstrom2": 48.1, "formula": "C24Al27Ga30Mo48N57", "electron_barrier_eV": 1.51, "hole_barrier_eV": 2.68, "interface_energy_J_per_m2": 2.53, "rough_electron_barrier_at_the_opposite_face_eV": 1.81, "k_mesh": [6, 4, 1], "largest_force_eV_per_angstrom": 0.117, "relaxation_settled": true, "thickest_mixed_layer_angstrom": 0.0, "contact_atoms": 72, "contact_atoms_over_3.6_angstrom_from_the_semiconductors": 52, "structure_from_the_learned_potential": {"lattice_angstrom": [[0.0, 5.098, 0.0], [-9.436, 0.0, 0.0], [0.223, 2.387, 44.78]], "species": ["C", "C", "Mo", "Mo", "Mo", "Mo", "Mo", "Mo", "Mo", "Mo", "C", "C", "C", "Mo", "Mo", "C", "Mo", "Mo", "Ga", "Ga", "N", "N", "N", "Ga", "Al", "N", "Al", "N", "N", "Al", "N", "N", "Ga", "Ga", "N", "Ga", "Al", "Al", "N", "N", "Al", "N", "N", "N", "N", "Ga", "Ga", "Ga", "Al", "N", "Al", "N", "Al", "N", "Ga", "N", "Ga", "N", "Ga", "N", "Al", "N", "Al", "N", "Al", "N", "Ga", "N", "Ga", "N", "Ga", "N", "Al", "N", "Al", "N", "Al", "N", "Ga", "N", "Ga", "N", "Ga", "N", "Al", "N", "Al", "N", "Al", "N", "Ga", "N", "Ga", "N", "Ga", "N", "Al", "N", "Al", "N", "Al", "N", "Ga", "N", "Ga", "N", "Ga", "N", "Al", "Al", "Al", "N", "N", "N", "Ga", "N", "Ga", "N", "Ga", "N", "N", "Al", "N", "Al", "Al", "N", "N", "Ga", "Ga", "N", "Ga", "N", "C", "Mo", "Mo", "C", "Mo", "Mo", "C", "C", "Mo", "Mo", "Mo", "Mo", "Mo", "Mo", "Mo", "Mo", "C", "C", "Mo", "Mo", "Mo", "Mo", "C", "C", "C", "C", "Mo", "Mo", "Mo", "Mo", "Mo", "Mo", "Mo", "Mo", "C", "C", "C", "C", "Mo", "Mo", "Mo", "Mo", "Mo", "Mo", "Mo", "Mo", "C", "C", "C", "C", "Mo", "Mo", "Mo", "Mo"], "cartesian_positions_angstrom": [[-7.75, 2.881, -17.817], [-3.032, 2.883, -17.751], [-6.538, 1.181, -17.739], [-8.976, 4.572, -17.734], [-4.258, 4.572, -17.68], [-1.833, 1.181, -17.672], [-8.985, 2.001, -16.393], [-6.527, 3.751, -16.357], [-4.278, 2.034, -16.289], [-1.84, 3.72, -16.222], [-7.76, 0.328, -16.189], [-3.058, 0.331, -16.131], [-0.676, 2.817, -14.763], [-9.048, 4.556, -14.774], [-6.49, 1.196, -14.767], [-5.339, 2.899, -14.684], [-1.741, 1.06, -14.621], [-4.325, 4.701, -14.575], [-3.367, 2.664, -13.221], [-6.701, 3.364, -13.208], [-6.033, 0.153, -13.17], [-3.169, 0.668, -13.153], [-0.154, 0.539, -13.143], [-9.087, 2.401, -13.074], [-3.14, 5.12, -11.37], [-3.15, 3.22, -11.391], [-0.028, 5.05, -11.348], [-9.432, 3.162, -11.346], [-6.31, 3.224, -11.302], [-6.236, 5.128, -11.274], [-7.867, 0.571, -10.474], [-1.58, 0.558, -10.444], [-1.586, 2.514, -10.461], [-4.721, 2.553, -10.448], [-4.683, 0.602, -10.416], [-7.856, 2.53, -10.39], [-7.866, 5.099, -8.62], [-1.577, 5.093, -8.619], [-1.579, 3.198, -8.652], [-4.715, 3.213, -8.636], [-4.705, 5.106, -8.602], [-7.868, 3.208, -8.608], [-6.292, 0.582, -7.726], [-0.002, 0.576, -7.726], [-3.139, 0.58, -7.71], [-3.144, 2.543, -7.715], [-0.011, 2.54, -7.712], [-6.285, 2.548, -7.708], [-6.291, 0.01, -5.896], [-6.29, 3.214, -5.904], [-3.143, 0.008, -5.891], [-3.145, 3.212, -5.909], [-9.436, 0.008, -5.896], [-9.439, 3.211, -5.908], [-7.864, 2.55, -4.994], [-7.864, 0.584, -4.994], [-4.718, 2.55, -4.994], [-4.718, 0.584, -4.994], [-1.573, 2.55, -4.994], [-1.573, 0.584, -4.994], [-4.718, 0.012, -3.178], [-4.718, 3.217, -3.178], [-1.573, 0.012, -3.178], [-1.573, 3.217, -3.178], [-7.864, 0.012, -3.178], [-7.864, 3.217, -3.178], [-6.291, 2.55, -2.27], [-6.291, 0.584, -2.27], [-3.145, 2.55, -2.27], [-3.145, 0.584, -2.27], [-9.436, 2.55, -2.27], [-9.436, 0.584, -2.27], [-3.145, 0.012, -0.454], [-3.145, 3.217, -0.454], [-9.436, 0.012, -0.454], [-9.436, 3.217, -0.454], [-6.291, 0.012, -0.454], [-6.291, 3.217, -0.454], [-4.718, 2.55, 0.454], [-4.718, 0.584, 0.454], [-1.573, 2.55, 0.454], [-1.573, 0.584, 0.454], [-7.864, 2.55, 0.454], [-7.864, 0.584, 0.454], [-1.573, 0.012, 2.27], [-1.573, 3.217, 2.27], [-7.864, 0.012, 2.27], [-7.864, 3.217, 2.27], [-4.718, 0.012, 2.27], [-4.718, 3.217, 2.27], [-3.145, 2.55, 3.178], [-3.145, 0.584, 3.178], [-9.436, 2.55, 3.178], [-9.436, 0.584, 3.178], [-6.291, 2.55, 3.178], [-6.291, 0.584, 3.178], [-9.436, 0.012, 4.994], [-9.436, 3.217, 4.994], [-6.291, 0.012, 4.994], [-6.291, 3.217, 4.994], [-3.145, 0.012, 4.994], [-3.145, 3.217, 4.994], [-1.574, 2.555, 5.892], [-1.574, 0.59, 5.918], [-7.862, 2.546, 5.875], [-7.862, 0.586, 5.902], [-4.717, 2.55, 5.894], [-4.721, 0.584, 5.916], [-7.856, 5.101, 7.698], [-4.728, 5.099, 7.716], [-1.572, 5.118, 7.723], [-7.853, 3.213, 7.692], [-1.579, 3.224, 7.733], [-4.717, 3.206, 7.736], [-9.417, 2.557, 8.578], [-9.414, 0.599, 8.622], [-6.305, 2.522, 8.599], [-3.165, 0.588, 8.644], [-3.143, 2.55, 8.62], [-6.3, 0.561, 8.651], [-9.382, 3.251, 10.389], [-9.399, 5.146, 10.422], [-6.314, 3.159, 10.415], [-6.316, 5.03, 10.438], [-3.167, 5.132, 10.444], [-3.142, 3.237, 10.516], [-1.576, 0.669, 11.212], [-1.495, 2.635, 11.294], [-4.749, 2.512, 11.317], [-4.773, 0.518, 11.422], [-7.871, 2.575, 11.457], [-7.836, 0.532, 11.483], [-0.531, 2.694, 13.222], [-6.287, 0.998, 13.247], [-1.454, 0.873, 13.282], [-5.128, 2.719, 13.285], [-4.192, 4.524, 13.321], [-8.774, 4.383, 13.304], [-2.804, 0.159, 14.709], [-7.536, 0.174, 14.712], [-6.317, 3.555, 14.804], [-1.608, 3.542, 14.845], [-8.761, 1.876, 14.832], [-4.021, 1.873, 14.859], [-6.32, 1.033, 16.233], [-8.754, 4.399, 16.253], [-4.022, 4.419, 16.27], [-1.625, 1.001, 16.312], [-7.531, 2.718, 16.309], [-2.809, 2.714, 16.337], [-8.693, 1.851, 17.833], [-3.983, 1.853, 17.854], [-1.653, 3.568, 17.858], [-6.38, 3.577, 17.837], [-0.442, 0.153, 17.852], [-5.191, 0.172, 17.833], [-0.451, 2.708, 19.352], [-5.184, 2.718, 19.348], [-8.686, 4.4, 19.354], [-3.983, 4.413, 19.35], [-1.654, 1.014, 19.354], [-6.378, 1.021, 19.348], [-8.735, 1.856, 20.914], [-4.015, 1.858, 20.906], [-1.618, 3.569, 20.911], [-6.333, 3.57, 20.911], [-2.818, 0.163, 20.908], [-7.533, 0.165, 20.911], [-2.816, 2.713, 22.414], [-7.536, 2.714, 22.415], [-8.738, 4.406, 22.414], [-4.019, 4.404, 22.41], [-1.618, 1.021, 22.415], [-6.334, 1.022, 22.414], [-8.702, 1.865, 23.969], [-3.967, 1.858, 23.978], [-1.665, 3.569, 23.981], [-6.367, 3.564, 23.964], [-0.471, 0.169, 23.977], [-5.166, 0.164, 23.974], [-0.484, 2.718, 25.49], [-5.154, 2.714, 25.482], [-8.703, 4.392, 25.453], [-3.969, 4.408, 25.488], [-1.664, 1.023, 25.497], [-6.369, 1.038, 25.453]]}, "structure_relaxed_in_r2scan": {"lattice_angstrom": [[0.0, 5.098, 0.0], [-9.436, 0.0, 0.0], [0.237, 2.389, 44.744]], "species": ["C", "C", "Mo", "Mo", "Mo", "Mo", "Mo", "Mo", "Mo", "Mo", "C", "C", "C", "Mo", "Mo", "C", "Mo", "Mo", "Ga", "Ga", "N", "N", "N", "Ga", "Al", "N", "Al", "N", "N", "Al", "N", "N", "Ga", "Ga", "N", "Ga", "Al", "Al", "N", "N", "Al", "N", "N", "N", "N", "Ga", "Ga", "Ga", "Al", "N", "Al", "N", "Al", "N", "Ga", "N", "Ga", "N", "Ga", "N", "Al", "N", "Al", "N", "Al", "N", "Ga", "N", "Ga", "N", "Ga", "N", "Al", "N", "Al", "N", "Al", "N", "Ga", "N", "Ga", "N", "Ga", "N", "Al", "N", "Al", "N", "Al", "N", "Ga", "N", "Ga", "N", "Ga", "N", "Al", "N", "Al", "N", "Al", "N", "Ga", "N", "Ga", "N", "Ga", "N", "Al", "Al", "Al", "N", "N", "N", "Ga", "N", "Ga", "N", "Ga", "N", "N", "Al", "N", "Al", "Al", "N", "N", "Ga", "Ga", "N", "Ga", "N", "C", "Mo", "Mo", "C", "Mo", "Mo", "C", "C", "Mo", "Mo", "Mo", "Mo", "Mo", "Mo", "Mo", "Mo", "C", "C", "Mo", "Mo", "Mo", "Mo", "C", "C", "C", "C", "Mo", "Mo", "Mo", "Mo", "Mo", "Mo", "Mo", "Mo", "C", "C", "C", "C", "Mo", "Mo", "Mo", "Mo", "Mo", "Mo", "Mo", "Mo", "C", "C", "C", "C", "Mo", "Mo", "Mo", "Mo"], "cartesian_positions_angstrom": [[-7.782, 2.884, -17.824], [-3.057, 2.878, -17.749], [-6.57, 1.193, -17.748], [-8.998, 4.57, -17.744], [-4.273, 4.584, -17.684], [-1.862, 1.168, -17.675], [-8.986, 2.016, -16.364], [-6.568, 3.752, -16.361], [-4.307, 2.019, -16.303], [-1.857, 3.726, -16.222], [-7.782, 0.335, -16.218], [-3.087, 0.329, -16.102], [-0.714, 2.84, -14.72], [-9.027, 4.533, -14.792], [-6.545, 1.228, -14.785], [-5.384, 2.897, -14.708], [-1.744, 1.077, -14.632], [-4.355, 4.661, -14.572], [-3.394, 2.692, -13.208], [-6.677, 3.395, -13.213], [-6.053, 0.186, -13.17], [-3.175, 0.721, -13.152], [-0.159, 0.512, -13.146], [-9.076, 2.375, -13.09], [-3.132, 5.139, -11.387], [-3.134, 3.242, -11.355], [-0.026, 5.05, -11.359], [-9.421, 3.162, -11.34], [-6.303, 3.249, -11.287], [-6.229, 5.154, -11.287], [-7.863, 0.581, -10.461], [-1.57, 0.568, -10.434], [-1.576, 2.52, -10.467], [-4.708, 2.573, -10.452], [-4.675, 0.622, -10.41], [-7.851, 2.539, -10.401], [-7.862, 5.104, -8.631], [-1.573, 5.097, -8.629], [-1.57, 3.202, -8.638], [-4.713, 3.222, -8.621], [-4.701, 5.115, -8.614], [-7.864, 3.212, -8.598], [-6.288, 0.588, -7.72], [0.002, 0.58, -7.72], [-3.135, 0.586, -7.705], [-3.14, 2.548, -7.722], [-0.007, 2.542, -7.716], [-6.282, 2.552, -7.714], [-6.291, 0.01, -5.904], [-6.289, 3.214, -5.896], [-3.143, 0.009, -5.899], [-3.144, 3.212, -5.9], [-9.436, 0.008, -5.905], [-9.438, 3.21, -5.898], [-7.864, 2.55, -4.994], [-7.864, 0.584, -4.994], [-4.718, 2.55, -4.994], [-4.718, 0.584, -4.994], [-1.573, 2.55, -4.994], [-1.573, 0.584, -4.994], [-4.718, 0.012, -3.178], [-4.718, 3.217, -3.178], [-1.573, 0.012, -3.178], [-1.573, 3.217, -3.178], [-7.864, 0.012, -3.178], [-7.864, 3.217, -3.178], [-6.291, 2.55, -2.27], [-6.291, 0.584, -2.27], [-3.145, 2.55, -2.27], [-3.145, 0.584, -2.27], [-9.436, 2.55, -2.27], [-9.436, 0.584, -2.27], [-3.145, 0.012, -0.454], [-3.145, 3.217, -0.454], [-9.436, 0.012, -0.454], [-9.436, 3.217, -0.454], [-6.291, 0.012, -0.454], [-6.291, 3.217, -0.454], [-4.718, 2.55, 0.454], [-4.718, 0.584, 0.454], [-1.573, 2.55, 0.454], [-1.573, 0.584, 0.454], [-7.864, 2.55, 0.454], [-7.864, 0.584, 0.454], [-1.573, 0.012, 2.27], [-1.573, 3.217, 2.27], [-7.864, 0.012, 2.27], [-7.864, 3.217, 2.27], [-4.718, 0.012, 2.27], [-4.718, 3.217, 2.27], [-3.145, 2.55, 3.178], [-3.145, 0.584, 3.178], [-9.436, 2.55, 3.178], [-9.436, 0.584, 3.178], [-6.291, 2.55, 3.178], [-6.291, 0.584, 3.178], [-9.436, 0.012, 4.994], [-9.436, 3.217, 4.994], [-6.291, 0.012, 4.994], [-6.291, 3.217, 4.994], [-3.145, 0.012, 4.994], [-3.145, 3.217, 4.994], [-1.574, 2.553, 5.904], [-1.573, 0.589, 5.911], [-7.862, 2.545, 5.884], [-7.862, 0.587, 5.892], [-4.716, 2.549, 5.906], [-4.72, 0.585, 5.905], [-7.857, 5.102, 7.705], [-4.724, 5.1, 7.723], [-1.57, 5.117, 7.737], [-7.85, 3.214, 7.681], [-1.574, 3.22, 7.722], [-4.71, 3.204, 7.727], [-9.41, 2.558, 8.592], [-9.411, 0.602, 8.62], [-6.304, 2.525, 8.611], [-3.161, 0.588, 8.639], [-3.137, 2.551, 8.639], [-6.298, 0.565, 8.632], [-9.371, 3.263, 10.369], [-9.388, 5.158, 10.452], [-6.299, 3.166, 10.399], [-6.313, 5.033, 10.445], [-3.178, 5.127, 10.466], [-3.13, 3.233, 10.496], [-1.584, 0.672, 11.221], [-1.476, 2.658, 11.297], [-4.742, 2.5, 11.316], [-4.772, 0.514, 11.395], [-7.856, 2.622, 11.519], [-7.821, 0.543, 11.48], [-0.6, 2.715, 13.216], [-6.34, 1.021, 13.241], [-1.462, 0.875, 13.278], [-5.155, 2.718, 13.258], [-4.237, 4.516, 13.372], [-8.793, 4.367, 13.331], [-2.816, 0.161, 14.692], [-7.548, 0.191, 14.726], [-6.324, 3.586, 14.796], [-1.626, 3.56, 14.898], [-8.792, 1.871, 14.846], [-4.023, 1.886, 14.869], [-6.33, 1.042, 16.245], [-8.757, 4.414, 16.266], [-4.038, 4.416, 16.28], [-1.636, 1.008, 16.31], [-7.539, 2.724, 16.313], [-2.836, 2.717, 16.372], [-8.703, 1.854, 17.833], [-4.005, 1.862, 17.862], [-1.663, 3.574, 17.865], [-6.397, 3.588, 17.846], [-0.457, 0.16, 17.856], [-5.202, 0.177, 17.846], [-0.457, 2.712, 19.351], [-5.2, 2.725, 19.354], [-8.695, 4.4, 19.346], [-3.984, 4.404, 19.342], [-1.67, 1.032, 19.346], [-6.405, 1.04, 19.339], [-8.76, 1.864, 20.923], [-4.03, 1.868, 20.908], [-1.627, 3.576, 20.912], [-6.342, 3.581, 20.911], [-2.829, 0.171, 20.898], [-7.549, 0.177, 20.903], [-2.83, 2.72, 22.406], [-7.546, 2.724, 22.404], [-8.755, 4.42, 22.391], [-4.036, 4.41, 22.385], [-1.627, 1.026, 22.394], [-6.34, 1.031, 22.384], [-8.704, 1.855, 23.947], [-3.971, 1.854, 23.972], [-1.689, 3.585, 23.971], [-6.388, 3.589, 23.946], [-0.484, 0.173, 23.957], [-5.176, 0.172, 23.952], [-0.493, 2.727, 25.456], [-5.167, 2.715, 25.454], [-8.71, 4.395, 25.427], [-3.984, 4.416, 25.459], [-1.668, 1.025, 25.474], [-6.389, 1.046, 25.421]]}}], "notes_on_the_results": {"notes": ["the search could add or remove atoms at the chemical potentials given, as if from a reservoir, and the interface energy includes what that gained; had the two crystals been their only source, with pure elements left over or the alloy's proportions shifted, the same cells would give 2.34 J/m², or less if those elements reacted in turn"]}, "run_times": ["structure search with the learned potential PET-MAD, 3 runs (102 to 221 atoms): 568 to 1,025 s each on 16 vCPUs (AMD EPYC).", "r²SCAN relaxation in our DFT code, 3 runs (102 to 221 atoms): 194 to 772 s each on 16 vCPUs (Intel Xeon).", "r²SCAN single point in our DFT code (221 atoms): 2,262 s on 16 vCPUs (Intel Xeon).", "r²SCAN single point in our DFT code, 2 runs (102 to 186 atoms): 150 to 388 s each on 16 vCPUs (Intel Xeon)."]}